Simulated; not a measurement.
{"formula": "Li3Nb2VO6", "space_group": "C2/m", "property": "band gap", "method": {"name": "HSE06, without phonons or spin–orbit coupling", "program": "dft", "known_error": "In our tests on seven magnetic oxides of Ti or V, HSE06's gap was 0.9 to 2.2 eV wider than the measured one."}, "notes": ["Whether the gap is direct is judged in the zone of the magnetic cell, which is twice as large as the crystal's primitive cell and folds its bands.", "HSE06 can hold up moments and open a false gap in a compound that is really a metal, as many with one d electron or a mixed valence are.", "The remaining notes are on the crystal's structure and ground state.", "r²SCAN+U can choose the wrong magnetic order, or give one to a crystal that really has none."], "caution": "The crystal's structure or ground state is in some doubt; see the notes after the results.", "structure": {"cell": {"a": 13.538, "b": 2.884, "c": 6.078, "beta": 105.98}, "sites": [["Li", "2a", 0, 0, 0], ["Li", "4i", 0.3424, 0, 0.6604], ["Nb", "4i", 0.3225, 0, 0.1446], ["V", "2c", 0, 0, 0.5], ["O", "4i", 0.1553, 0, 0.1001], ["O", "4i", 0.159, 0, 0.5901], ["O", "4i", 0.4884, 0, 0.2637]], "relaxed_in": "r²SCAN+U (U = 1 eV on V)", "starting_structure": "a calculated one from the Alexandria database"}, "values": {"band_gap_eV": 1.15, "gap_type": "indirect", "least_direct_gap_eV": 1.26, "sizes_of_the_largest_moments_within_atomic_spheres_μB": {"V": 1.54}}, "ground_state": {"method": "r²SCAN+U", "program": "dft", "energy_above_hull_meV_per_atom": 94, "band_gap_eV": 0.6, "magnetic_order": "antiferromagnetic", "kind_of_order_is_decided_in_this_method": false}, "notes_on_the_results": {"notes": ["The remaining notes are on the crystal's structure and ground state.", "The magnetic order is undecided, since the lowest states are too close to rank with confidence."]}, "run_times": {"this_property": ["HSE06 single point with band energies (24 atoms, 40 k-points, bands at 6 k-points, spin-polarised): 91 s on 16 vCPUs (Intel Xeon)."]}}